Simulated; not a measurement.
{"formula": "Li2RhIn", "space_group": "F-43m", "property": "Raman spectrum", "method": {"name": "harmonic modes at Γ, from force constants by perturbation theory in r²SCAN", "program": "The DFT code, with our own scripts for the modes and their symmetries", "known_error": "In our tests on 8 metals, half of 23 measured Raman lines were met within 2.1%, but three were 13 to 15% off."}, "notes": ["The lines' areas aren't calculated.", "The k-points can move a metal's low modes far: in our tests a denser mesh raised one by half in one metal, and made a large imaginary one real in another."], "caution": "Some of these results are doubtful; see the notes after them.", "structure": {"cell": {"a": 6.263}, "sites": [["Li", "4a", 0, 0, 0], ["Li", "4c", 0.25, 0.25, 0.25], ["Rh", "4b", 0.5, 0.5, 0.5], ["In", "4d", 0.75, 0.75, 0.75]], "relaxed_in": "r²SCAN", "starting_structure": "a calculated one from the Materials Project"}, "values": {"lines_allowed_by_symmetry": 3, "strongest_line_cm-1": null, "strongest_line_percent_of_area": null, "strongest_line_efficiency_1e-9_per_cm_per_sr": null, "total_efficiency_1e-9_per_cm_per_sr": null, "lines": [{"frequency_cm-1": 160, "symmetry": "T2", "kinetic_energy_and_motion": "Rh 55%, In 42%"}, {"frequency_cm-1": 294, "symmetry": "T2", "kinetic_energy_and_motion": "Li 92%"}, {"frequency_cm-1": 386, "symmetry": "T2", "kinetic_energy_and_motion": "Li 99%"}], "optical_modes_by_where_symmetry_allows_them": {"Raman and infrared": "3T2"}}, "ground_state": {"method": "r²SCAN", "program": "dft", "energy_above_hull_meV_per_atom": 0, "magnetic_order": "none"}, "notes_on_the_results": {"notes": ["In r²SCAN the crystal has no gap, so any laser would be in resonance.", "A separate calculation of its harmonic spectrum, by frozen waves, found no imaginary mode at its own wavevectors."]}, "run_times": {"this_property": ["r²SCAN DFPT Γ-point phonons with their ground state (4 atoms, 15×15×15 k-mesh): 3.5 min on 16 vCPUs (Intel Xeon)."]}}